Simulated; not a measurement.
{"formula": "YInO3", "space_group": "P6_3cm", "property": "point defect", "of": {"defect": "interstitial O"}, "method": {"name": "r²SCAN supercell at one k-point, searched from several starting structures in PBEsol, relaxed in VASP, given its energies by single points in our DFT code, corrected for its size, and set against HSE06's band edges, with VASP's changes of energy in a larger supercell of 210 atoms", "program": "VASP 6.6.1 for the supercells' structures, with our DFT code for their energies, our DFT code for the band edges and the permittivity, and pydefect 0.10.1 for the correction", "known_error": "This sort of defect wasn't checked systematically, but donors' levels deeper than 0.1 eV were 0.4 eV from measured ones on average, and anion vacancies' 0.6 eV; formation energies were 0.5 eV off for Schottky and Frenkel pairs, nearly all in halides, and a like calculation of neutral oxygen vacancies was 0.8 eV off; those tests had no larger supercell. All those tests but the oxygen vacancies' had VASP's energies for the supercells, and not our DFT code's. The cells weren't relaxed again in our DFT code, which would usually change the energies only slightly. A capture's relaxation and emission peak are more sensitive to that."}, "notes": ["Charges from +2 to −2 were calculated, in a supercell of 90 atoms whose images lie 10.9 Å apart. There, at one mean-value k-point, away from Γ, VASP relaxed 32 defect structures with PBEsol, and then, with r²SCAN, the best at each charge that the defect held. A relaxation stops, often at its first step in the second functional, once it is predicted to gain under 4 meV more in the first or 8 meV in the second, and that gain is counted. One that runs out of steps may have up to 50 meV left. The size correction (after Kumagai and Oba) uses a static permittivity of 12.5 to 12.7 by axis.", "The remaining notes are on the crystal's structure and ground state.", "The gap in r²SCAN is typically 20 to 30% too narrow, by our tests."], "caution": "Some of these results are doubtful; see the notes after them.", "values": {"host_band_gap_eV": 3.57, "stable_charges": [2, 1, 0, -2], "further_charges_may_be_stable": true, "transition_levels": [{"charges": "+2/+1", "above_valence_band_eV": 0.45, "below_conduction_band_eV": 3.12}, {"charges": "+1/0", "above_valence_band_eV": 0.96, "below_conduction_band_eV": 2.61}, {"charges": "0/-2", "above_valence_band_eV": 2.17, "below_conduction_band_eV": 1.4}], "formation_energy_with_fermi_level_at_valence_band_top_eV": {"+2": 1.09, "+1": 1.54, "0": 2.5, "-1": 4.68, "-2": 6.84}, "formation_energy_with_fermi_level_in_mid_gap_eV": 2.5, "growth_for_these_energies": {"favours_the_defect": "most", "chemical_potentials_from_elements_at_0_K_eV": {"O": -1.1}, "in_equilibrium_with": ["O₂ gas at 1000 K and 1 bar"]}, "opposite_growth": {"chemical_potentials_from_elements_at_0_K_eV": {"O": -3.07}, "in_equilibrium_with": ["solid In₂O₃ from the Materials Project", "solid InO from Alexandria"], "adds_to_formation_energy_eV": 1.97}, "unpaired_electrons": {"+2": 0, "+1": 1, "0": 0, "-2": 0}, "capture_of_a_carrier": {"charge_before": -2, "captures": "hole", "zero_phonon_line_eV": 2.16, "relaxation_energy_eV": null, "mean_phonon_energy_meV": null, "huang_rhys_factor": null, "classical_barrier_to_nonradiative_capture_eV": null, "emission_peak_if_radiative_eV": null, "emission_width_at_300_K_eV": null}}, "structure": {"cell": {"a": 6.288, "c": 12.27}, "sites": [["Y", "2a", 0, 0, 0], ["Y", "4b", "1/3", "2/3", 0.0356], ["In", "6c", 0.3334, 0, 0.2702], ["O", "2a", 0, 0, 0.3022], ["O", "4b", "1/3", "2/3", 0.2422], ["O", "6c", 0.3059, 0, 0.0991], ["O", "6c", 0.3622, 0, 0.4397]], "relaxed_in": "r²SCAN", "starting_structure": "a measured one from the Crystallography Open Database"}, "ground_state": {"method": "r²SCAN", "program": "our DFT code", "energy_above_hull_meV_per_atom": 4, "magnetic_order": "none"}, "notes_on_the_results": {"notes": ["Aligned by the mean electrostatic potential, HSE06's valence-band top lies 0.69 eV below r²SCAN's, and its conduction-band bottom 0.24 eV above r²SCAN's, whose gap is 2.64 eV with the supercell's settings. Unless it is said below, a deep level stays put while those edges move, so its depth changes by that edge's shift.", "The formation energies and levels are from single points in our DFT code with r²SCAN, at the same k-point, on the structures that VASP relaxed: the perfect cell's and the defect's at charges of +2, +1, 0, −1 and −2. The elements' energies are our DFT code's too, as the chemical potentials are. The structures, the spins, the orbitals that decide which states count, the changes in the larger supercell and the relaxation that follows a capture are VASP's. So are r²SCAN's own gap and band edges above, and the energy by which the perfect crystal traps a carrier, which therefore compares only roughly with the energies here.", "With r²SCAN, VASP also relaxed the states that are stable or nearly so in a larger supercell, of 210 atoms whose images lie 13.8 Å apart, and corrected them likewise. That changed their energies by −0.09 eV at +2, −0.02 eV at +1, −0.01 eV at 0, −0.05 eV at −1 and −0.16 eV at −2. The results include those changes, while the structures, the relaxation that follows a capture and any other state's energy are the first cell's. Counting from the valence-band top, the first cell alone gave (+2/+1) at 0.38 eV; (+1/0) at 0.95 eV; (0/−1) at 2.23 eV; (−1/−2) at 2.26 eV.", "The level (0/−2) takes more than one electron at once, but there the charge −1 lies 0.01 eV higher, so near that a negative U isn't shown.", "At a charge of −2, it has 3 In at 2.15 Å, 2 O at 2.45 to 2.50 Å and 3 Y at 2.63 to 2.99 Å. At a charge of 0, it has 1 O at 1.53 Å. At a charge of +1, with one unpaired electron and 46% of the atoms' spin on one O, it has 1 O at 1.42 Å. At a charge of +2, it has 2 O at 1.49 Å.", "These energies put the crystal 4 meV per atom above its competing phases of other formulas, which is within the functional's error, so it is taken as level with them, which narrows the chemical potentials' range or fixes them. From its element at 0 K, whatever else that would form, it costs 1.10 eV less.", "At a charge of −2 the defect can capture a hole from the valence-band top, which frees 2.16 eV. The energy that the atoms then give to phonons is uncertain, since before they move the captured carrier may lie partly in a band, so it isn't given, and nor is what follows from it. Any error in HSE06's gap passes into these energies. This capture is at the level (−1/−2), 2.16 eV above the valence-band top and 1.41 eV below the conduction-band bottom. That isn't among the levels above, since the state at a charge of −1 misses being stable by 0.01 eV where it comes nearest. In that state, with one unpaired electron and 80% of the atoms' spin on two O, it has 6 O at 2.22 to 2.70 Å, 3 In at 2.26 to 2.30 Å and 1 Y at 2.67 Å. The hole is taken from its band's edge, though by this method it first traps itself in this crystal, by 0.37 eV, which would lower the zero-phonon line by as much.", "O₂ is taken as no richer than at 1000 K and 1 bar, and all else is at 0 K. With the Fermi level less than 0.15 eV below the conduction-band bottom its energy is below zero, so it would form until it had pushed the Fermi level back.", "The level (+2/+1) lies inside r²SCAN's own valence band, and would leave the gap if it moved with that edge to HSE06's. By this method, the last hole at a charge of +2 is bound hardly more deeply, if at all, than one that traps itself in the perfect crystal, which gains 0.37 eV with its self-interaction avoided. So it may belong or pass to the host, and that charge may not be stable. Each charge's spin was chosen at a k-point that splits degenerate levels, and in PBEsol unless another came close there, so a higher one may be the true one. Only its likeliest places were calculated, so a lower one may have been missed. Only the nearest neighbours are listed, so longer bonds may be left out. HSE06 often makes so wide a gap too narrow, by a few tenths of an eV or, in the widest, by over 2 eV, so levels may lie further from one edge or both than is given, and one just inside the true gap may be missed. The edges' error also passes into the formation energies of charged states, and of those with a shallow or localised carrier.", "The remaining notes are on the crystal's structure and ground state.", "Learned potentials relaxed some other structures of this formula and put them higher, and DFT didn't calculate them, so one may still be lower."]}, "run_times": {"this_property": ["Our DFT code, r²SCAN single point, 7 runs: from 22 s (30 atoms, 32 k-points) to 57 s (91 atoms, 1 k-point, charged cell) on 4 vCPUs (Intel Xeon), summing to 4.2 min.", "Our DFT code, HSE06 single point with band energies (30 atoms, 32 k-points, bands at 3 k-points): 97 s on 16 vCPUs (AMD EPYC).", "Our DFT code, r²SCAN single point with band energies (30 atoms, 75 k-points, bands at 4 k-points): 42 s on 4 vCPUs (Intel Xeon Platinum 8488C).", "Our DFT code, r²SCAN DFPT Γ-point phonons, permittivity and Born charges with their ground state (30 atoms, 75 k-points, further k-points of its own for the field's response): 14 min on 4 vCPUs (Intel Xeon Platinum 8375C).", "pydefect, finite-size charge corrections, 32 runs: 1 to 4 s each on 4 vCPUs, summing to 86 s.", "Its runs, timed or not, include those on the perfect crystal, and any on an element, but not those behind its hull of competing phases."]}}